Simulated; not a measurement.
{"formula": "ScCrO3", "space_group": "Pnma", "property": "core-level binding energy in X-ray photoemission", "of": {"line": "Cr 2p3/2"}, "method": {"name": "r²SCAN+U (U = 1 eV on Cr) without the valence electrons' spin–orbit coupling, with a core electron taken out of one atom in a supercell of 80 atoms, and the valence electrons relaxed (ΔSCF)", "program": "dft", "known_error": "We have set no line with a U against a measurement. Without one, r²SCAN's own energies in crystals with a gap were usually too high, by up to 1.3 eV for a 1s line and 3.8 for others."}, "notes": ["The spins were started in the crystal's antiferromagnetic order. The calculated moment on Cr, if it is real, would split the line into a multiplet. The hole's spin is lined up with it in the cheaper way, and only that one energy is given. Whether the hole leaves its atom in the same spin state isn't checked.", "Counted from the valence band's top, an energy tells as much of that top as of the atom's charge, and a spectrum that is counted from the Fermi level would lie higher.", "The energies are the calculation's own, with no measured line to set their scale. In the supercell, the DFT code's search for a lower state of the electrons was off. Satellites, vibrations and surfaces are left out.", "The remaining notes are on the crystal's structure and ground state.", "In our tests on oxides, the gap in r²SCAN with a U missed measured ones by 0.5 eV on average, and was about as often too wide as too narrow.", "r²SCAN+U can choose the wrong magnetic order, or give one to a crystal that really has none."], "values": {"binding_energy_from_the_valence_band_top_eV": 577.26, "counted_from": "the valence band's top"}, "structure": {"cell": {"a": 5.359, "b": 7.403, "c": 5.026}, "sites": [["Sc", "4c", 0.0718, 0.25, 0.4748], ["Cr", "4a", 0, 0, 0], ["O", "4c", 0.4395, 0.25, 0.6388], ["O", "8d", 0.1911, 0.5701, 0.6847]], "relaxed_in": "r²SCAN+U (U = 1 eV on Cr)", "starting_structure": "a calculated one from the Materials Project"}, "ground_state": {"method": "r²SCAN+U", "program": "dft", "energy_above_hull_meV_per_atom": 23, "magnetic_order": "antiferromagnetic"}, "notes_on_the_results": {"notes": ["The same calculation in plain r²SCAN gives 577.42 eV.", "The hole leaves the supercell charged. The DFT code adds 0.38 eV for its periodic images, with the electrons' permittivity of 5.8 to 6.1 that it gives in PBEsol+U."]}, "run_times": {"this_property": ["r²SCAN+U single point (20 atoms, 32 k-points, spin-polarised): 16 s on 4 vCPUs (AMD EPYC).", "PBEsol+U DFPT permittivity and Born charges with their ground state (20 atoms, 96 k-points, further k-points of its own for the field's response, spin-polarised): 54 s on 16 vCPUs (AMD EPYC).", "pydefect, image-charge correction: 2 s on 4 vCPUs (AMD EPYC).", "r²SCAN+U ΔSCF core-level binding energy from a ground state and a core-hole run (80 atoms, 8 k-points, spin-polarised): 2.2 min on 16 vCPUs (AMD EPYC).", "r²SCAN single point (20 atoms, 32 k-points, spin-polarised): 13 s on 4 vCPUs (AMD EPYC).", "r²SCAN ΔSCF core-level binding energy from a ground state and a core-hole run (80 atoms, 8 k-points, spin-polarised): 2.2 min on 16 vCPUs (AMD EPYC).", "Together these used 88 vCPU-minutes."]}}